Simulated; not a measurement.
{"formula": "Ba6Sr8Ca", "space_group": "R-3", "property": "Bader charges", "method": {"name": "r²SCAN, with Bader's analysis of the density", "program": "our DFT code", "known_error": "In our tests on over 100 crystals, our DFT code's and VASP's mean charges of an element differed by 0.01 e in the median, and by about 0.3 e at most, in perchlorates, where our DFT code's match a calculation with all the electrons."}, "notes": ["Sites are numbered by element in the order of the structure's list, and are given only where an element's atoms differ by 0.05 e or more.", "A Bader charge is not an oxidation state: in a salt it's usually smaller, and in an alloy it also counts how the atoms share the space.", "Our own script averages the atoms' charges, and gives any maximum of the density on a bond between two like atoms of a non-metal or metalloid to those atoms.", "The remaining notes are on the crystal's structure and ground state.", "r²SCAN can choose the wrong magnetic order, or give one to a crystal that really has none."], "caution": "The crystal's structure or ground state is in some doubt; see the notes after the results.", "structure": {"cell": {"a": 10.907, "c": 26.48}, "sites": [["Ba", "18f", 0.0221, 0.2522, 0.7097], ["Sr", "6c", 0, 0, 0.4243], ["Sr", "18f", 0.0541, 0.8012, 0.1331], ["Ca", "3a", 0, 0, 0]], "relaxed_in": "r²SCAN", "starting_structure": "a calculated one from the Alexandria database"}, "values": {"mean_charges_e": {"Ba": 0.33, "Sr": -0.09, "Ca": -1.27}, "charges_of_unlike_sites_e": {"Sr1": -0.39, "Sr2": 0.02}, "mean_basin_volumes_Å3": {"Ba": 57.1, "Sr": 61.0, "Ca": 78.7}}, "ground_state": {"method": "r²SCAN", "program": "our DFT code", "energy_above_hull_meV_per_atom": 29, "magnetic_order": "antiferromagnetic"}, "notes_on_the_results": {"notes": ["The remaining notes are on the crystal's structure and ground state.", "In r²SCAN, a gap as narrow as this crystal's is often half the real one, or less."]}, "run_times": {"this_property": ["Our DFT code, r²SCAN single point with Bader charges (15 atoms, 50 k-points, spin-polarised): 20 min on 16 vCPUs (AMD EPYC)."]}}